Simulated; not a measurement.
{"formula": "Fr3NaMn2Cl8", "space_group": "P-3m1", "property": "orbital make-up of the electronic states", "method": {"name": "r²SCAN+U+rVV10 (U = 1.7 eV on Mn), with Löwdin's projections of the states", "program": "our DFT code", "known_error": "In our tests on eleven compounds of Cr to Ni, VASP's U, which acts on other orbitals than our DFT code's, gave the d states 1 to 9 points more of the valence edge, in one made the lowest empty state another band's, and moved the d states' centre up by up to 0.4 eV and the anion's p down by up to 0.6 in the five where those were compared, while another choice of orbitals often changes a share by 10 to 60% of itself."}, "notes": ["Our DFT code projects the states on free atoms' orbitals, made orthogonal by Löwdin's method, and our own script averages over energy, so counts and shares are approximate.", "A shell's centre is the mean energy of the middle 80% of its filled states, over all its element's atoms, and its marks are the means around their 10% and 90% points. Its count includes its share of the bonds, so a formally empty shell has one too.", "Energies are from the valence-band top, and states are counted down to −12 eV, or −17 for Cl 3p. A shell may have gaps between its marks, so its centre is a mean and needn't be a level. Weight in a distant band can pull a mark far out, and the centre too.", "The U lowers the filled states of the shell that it acts on and raises the empty ones, so these figures depend on its size.", "The shares of the highest filled and the lowest empty state are means over any states that are degenerate with them. Those within 0.3 eV can differ, since a flatter band nearby can outweigh that state.", "The values leave out spin–orbit coupling.", "The remaining notes are on the crystal's structure and ground state.", "Nearly all the compounds of Fr from which the hull is built are copies of like elements' compounds, so a missing competing phase is likelier than usual.", "In our tests on five chlorides and bromides, the gap in r²SCAN with a U was up to 1.5 eV too narrow.", "r²SCAN+U+rVV10 can choose the wrong magnetic order, or give one to a crystal that really has none."], "caution": "Some of these results are doubtful; see the notes after them.", "values": {"filled_shells": {"Mn 3d": {"electrons_per_atom": 5.2, "centre_eV": -2.31, "lower_mark_eV": -3.5, "upper_mark_eV": -0.2}, "Cl 3p": {"electrons_per_atom": 5.7, "centre_eV": -1.72, "lower_mark_eV": -3.3, "upper_mark_eV": -0.6}}, "shares_within_0.3_eV_of_the_valence_band_top_percent": {"Cl 3p": 65, "Mn 3d": 33, "the rest": 2}, "shares_within_0.3_eV_of_the_conduction_band_bottom_percent": {"Mn 3d": 25, "Cl 3p": 4, "the rest": 72}, "shares_of_the_highest_filled_state_percent": {"Cl 3p": 68, "Mn 3d": 30, "the rest": 1}, "shares_of_the_lowest_empty_state_percent": {"Mn 3d": 10, "Cl 3p": 2, "the rest": 88}}, "structure": {"cell": {"a": 7.346, "c": 9.716}, "sites": [["Fr", "1a", 0, 0, 0], ["Fr", "2d", "1/3", "2/3", 0.372], ["Na", "1b", 0, 0, 0.5], ["Mn", "2d", "1/3", "2/3", 0.7875], ["Cl", "2d", "1/3", "2/3", 0.025], ["Cl", "6i", 0.1647, 0.8353, 0.6826]], "relaxed_in": "r²SCAN+U+rVV10 (U = 1.7 eV on Mn)", "starting_structure": "a guess, made by putting other elements into another crystal's structure, with its cell estimated from like compounds, by learned potentials and a fit to DFT's volumes"}, "ground_state": {"method": "r²SCAN+U+rVV10", "program": "our DFT code", "energy_above_hull_meV_per_atom": 46, "magnetic_order": "antiferromagnetic"}, "notes_on_the_results": {"notes": ["The rest of the states lies in shells that aren't named, such as most elements' outer s, or in no orbital, as between the atoms. At the conduction-band bottom it is so large that the named shells are a poor description. Most metals' empty p shells aren't projected on, so their neighbours' counts and shares take in part of that weight."]}, "run_times": {"this_property": ["Our DFT code, r²SCAN+U+rVV10 single point with density of states (14 atoms, 48 k-points, 486-point k-mesh for the density of states, spin-polarised): 2.8 min on 16 vCPUs (Intel Xeon)."]}}